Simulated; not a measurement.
{"formula": "HfZrIr2As2", "space_group": "Pm", "property": "effective masses", "method": {"name": "r²SCAN without spin–orbit coupling or phonons, as the bare bands' conductivity masses, averaged over each edge's carriers at 300 K", "program": "The DFT code and BoltzTraP2 26.3.1"}, "notes": ["A carrier's mass is the harmonic mean over directions.", "The distance to the next band is the least at one k-point, among the states within 0.1 eV of the edge.", "A density-of-states mass gives the effective density of states at 300 K, and can lie under the conductivity mass where a band isn't parabolic.", "Spin–orbit coupling on its heavy atoms can change the masses markedly.", "The remaining notes are on the crystal's structure and ground state.", "The ground state's band edges weren't searched for again with spin–orbit coupling, so its gap with that may be too wide. The ground state's two gaps alone don't show whether spin–orbit coupling has inverted the bands.", "With spin–orbit coupling a gap in r²SCAN is usually too narrow, unless the bands are inverted, so it needn't be nearer the real one than the gap without."], "caution": "Some of these results are doubtful; see the notes after them.", "structure": {"cell": {"a": 8.641, "b": 4.32, "c": 12.962, "beta": 109.48}, "sites": [["Hf", "1a", 0, 0, 0], ["Hf", "1a", 0.2497, 0, 0.4994], ["Hf", "1a", 0.4996, 0, 0.0001], ["Hf", "1b", 0.3743, 0.5, 0.2494], ["Zr", "1a", 0.7493, 0, 0.4994], ["Zr", "1b", 0.125, 0.5, 0.75], ["Zr", "1b", 0.6246, 0.5, 0.75], ["Zr", "1b", 0.8746, 0.5, 0.2494], ["Ir", "1a", 0.0632, 0, 0.6242], ["Ir", "1a", 0.3121, 0, 0.1248], ["Ir", "1a", 0.5607, 0, 0.6243], ["Ir", "1a", 0.8117, 0, 0.1237], ["Ir", "1b", 0.1885, 0.5, 0.3749], ["Ir", "1b", 0.4377, 0.5, 0.876], ["Ir", "1b", 0.6854, 0.5, 0.3738], ["Ir", "1b", 0.9379, 0.5, 0.876], ["As", "1a", 0.1254, 0, 0.2496], ["As", "1a", 0.3747, 0, 0.7499], ["As", "1a", 0.6236, 0, 0.2492], ["As", "1a", 0.875, 0, 0.7503], ["As", "1b", 0.0004, 0.5, 0.4996], ["As", "1b", 0.2499, 0.5, 0.0003], ["As", "1b", 0.4987, 0.5, 0.4992], ["As", "1b", 0.7498, 0.5, 0.9998]], "relaxed_in": "r²SCAN", "starting_structure": "a calculated one from the Open Quantum Materials Database"}, "values": {"electron_mass_mₑ": 0.076, "electron_density_of_states_mass_mₑ": 0.062, "effective_density_of_conduction_states_at_300_K_per_cm3": 3.8e+17, "conduction_bottom_at": "Γ", "distance_to_the_next_conduction_band_eV": 1.27, "hole_mass_mₑ": 0.45, "hole_masses_by_direction_mₑ": {"along b": 0.43, "at 7° from [101]": 0.45, "at 17° from [10−1]": 0.48}, "hole_density_of_states_mass_mₑ": 1.6, "effective_density_of_valence_states_at_300_K_per_cm3": 4.9e+19, "valence_top_at": "Γ", "distance_to_the_next_valence_band_eV": 0.0}, "ground_state": {"method": "r²SCAN", "program": "dft", "energy_above_hull_meV_per_atom": 0, "magnetic_order": "none"}, "notes_on_the_results": {"notes": ["Three bands meet at the valence top, to within 5 meV.", "The gap of these bands, 0.23 eV, is well under HSE06's with spin–orbit coupling, 0.43, so a light band's mass is probably too light.", "The remaining notes are on the crystal's structure and ground state.", "In r²SCAN, a gap as narrow as this crystal's is often half the real one, or less."], "on_the_method": {"known_error": "These bands' gap is far from HSE06's, which our tests don't cover, and a light band's mass can then be off by a factor of two or more."}}, "run_times": {"this_property": ["r²SCAN single point with band energies, 6 runs (24 atoms, 48 k-points): from 41 s (bands at 39 k-points) to 3.8 min (bands at 320 k-points) on 16 vCPUs, summing to 16 min.", "BoltzTraP2, band interpolation and Boltzmann transport (24 atoms, 9 bands, 743 irreducible k-points): 22 s on 4 vCPUs (Intel Xeon).", "Together these used 4.4 vCPU-hours."]}}